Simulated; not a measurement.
{"formula": "Sc2Pt2GeSi3", "space_group": "Cm", "property": "electric field gradients and quadrupole couplings", "method": {"name": "r²SCAN", "program": "dft", "known_error": "These runs use's own PAW data, which differ from the ground state's."}, "notes": ["The gradients are for atoms at rest. Vzz is the tensor's principal value of largest size. A coupling is the size of eQVzz/h, for the isotope's tabulated quadrupole moment Q (Stone, IAEA, INDC(NDS)-0833, 2021). A site's number counts its element's sites in the structure's order.", "Spin–orbit coupling is left out, which can move the gradients at and beside Pt. In our tests it moved some heavy elements' by next to nothing, and Bi's in Bi₂Se₃ by over half."], "caution": "Some of these results are doubtful; see the notes after them.", "structure": {"cell": {"a": 10.311, "b": 4.011, "c": 6.37, "beta": 97.27}, "sites": [["Sc", "2a", 0, 0, 0], ["Sc", "2a", 0.179, 0, 0.5021], ["Pt", "2a", 0.2678, 0, 0.02], ["Pt", "2a", 0.8944, 0, 0.4996], ["Ge", "2a", 0.5134, 0, 0.6985], ["Si", "2a", 0.4723, 0, 0.2972], ["Si", "2a", 0.7059, 0, 0.2088], ["Si", "2a", 0.7514, 0, 0.7936]], "relaxed_in": "r²SCAN", "starting_structure": "a calculated one from the Open Quantum Materials Database"}, "values": {"sites": {"Sc1": {"Vzz_1e21_V_per_m2": -1.29, "asymmetry": 0.91, "isotope": "45Sc", "quadrupole_coupling_size_MHz": 6.88, "highest_NQR_line_MHz": 1.34}, "Sc2": {"Vzz_1e21_V_per_m2": -1.14, "asymmetry": 0.75, "isotope": "45Sc", "quadrupole_coupling_size_MHz": 6.07, "highest_NQR_line_MHz": 1.22}, "Pt1": {"Vzz_1e21_V_per_m2": -7.33, "asymmetry": 0.56, "Vzz_axis": "along b"}, "Pt2": {"Vzz_1e21_V_per_m2": 9.22, "asymmetry": 0.95, "Vzz_axis": "along c"}, "Ge": {"Vzz_1e21_V_per_m2": 7.75, "asymmetry": 0.33, "isotope": "73Ge", "quadrupole_coupling_size_MHz": 36.7, "highest_NQR_line_MHz": 6.07}, "Si1": {"Vzz_1e21_V_per_m2": 2.81, "asymmetry": 0.08}, "Si2": {"Vzz_1e21_V_per_m2": 3.5, "asymmetry": 0.93}, "Si3": {"Vzz_1e21_V_per_m2": 3.26, "asymmetry": 0.67}}}, "ground_state": {"method": "r²SCAN", "program": "dft", "energy_above_hull_meV_per_atom": 124, "magnetic_order": "none"}, "notes_on_the_results": {"notes": ["By Löwdin's projections in the DFT code, Pt1's d orbitals hold 8.97 electrons, and dxy + dx²−y² − (dxz + dyz)/2 − dz² is +0.13, with z along the axis of Vzz; Pt2's d orbitals hold 8.95 electrons, and dxy + dx²−y² − (dxz + dyz)/2 − dz² is +0.06, with z along the axis of Vzz. These counts move charge from anions to cations, so they compare only between sites with like neighbours, and to about 0.03 electron. A positive imbalance makes Vzz more positive, but uneven p orbitals, which aren't counted, often outweigh it.", "The gradient at Pt1 and Pt2 is what is left of large parts that cancel.", "At Sc1, Sc2, Ge, Si1, Si2 and Si3, a coarser mesh of k-points may change the gradient by up to a quarter, or by 0.04 × 10²¹ V/m² where it is small.", "We haven't compared a gradient at Pt1 and Pt2 with measurement, so the known error doesn't cover it.", "Where the asymmetry is near 1, Vzz's sign and axis say little."]}, "run_times": {"this_property": ["r²SCAN single point with electric field gradients (8 atoms, 3,200 k-points): 1.9 min on 16 vCPUs (Intel Xeon).", "r²SCAN single point with electric field gradients on a coarser k-mesh as a check (8 atoms, 1,600 k-points): 2.1 min on 4 vCPUs (Intel Xeon).", "r²SCAN single point (8 atoms, 750 k-points): 22 s on 16 vCPUs (Intel Xeon).", "Together these used 44 vCPU-minutes."]}}